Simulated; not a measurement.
{"formula": "Y6PTe3Se2", "space_group": "C2/m", "property": "Bader charges", "method": {"name": "r²SCAN+rVV10, with Bader's analysis of the density", "program": "our DFT code", "known_error": "In our tests on over 100 crystals, our DFT code's and VASP's mean charges of an element differed by 0.01 e in the median, and by about 0.3 e at most, in perchlorates, where our DFT code's match a calculation with all the electrons."}, "notes": ["A Bader charge is not an oxidation state: in a salt it's usually smaller, and in an alloy it also counts how the atoms share the space.", "Our own script averages the atoms' charges, and gives any maximum of the density on a bond between two like atoms of a non-metal or metalloid to those atoms.", "Electrons between the atoms, as in an electride, count as an atom's unless the density has a maximum there.", "The values leave out spin–orbit coupling."], "values": {"mean_charges_e": {"Y": 1.67, "P": -2.38, "Te": -1.45, "Se": -1.65}, "mean_basin_volumes_Å3": {"Y": 16.5, "P": 31.6, "Te": 39.8, "Se": 31.9}}, "structure": {"cell": {"a": 7.204, "b": 12.487, "c": 7.372, "beta": 108.99}, "sites": [["Y", "4i", 0.2433, 0, 0.7841], ["Y", "8j", 0.2289, 0.1581, 0.2128], ["P", "2a", 0, 0, 0], ["Te", "2d", 0, 0.5, 0.5], ["Te", "4h", 0, 0.1714, 0.5], ["Se", "4g", 0, 0.3342, 0]], "relaxed_in": "r²SCAN+rVV10", "starting_structure": "a calculated one from the Alexandria database"}, "ground_state": {"method": "r²SCAN+rVV10", "program": "our DFT code", "energy_above_hull_meV_per_atom": 9, "magnetic_order": "none"}, "run_times": {"this_property": ["Our DFT code, r²SCAN+rVV10 single point with Bader charges (12 atoms, 288 k-points): 21 s on 16 vCPUs (AMD EPYC)."]}}